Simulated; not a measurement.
{"formula": "TlFe2AuCl8", "space_group": "P-1", "property": "orbital make-up of the electronic states", "method": {"name": "r²SCAN+U+rVV10 (U = 2.5 eV on Fe), with Löwdin's projections of the states", "program": "our DFT code", "known_error": "In our tests on eleven compounds of Cr to Ni, VASP's U, which acts on other orbitals than our DFT code's, gave the d states 1 to 9 points more of the valence edge, in one made the lowest empty state another band's, and moved the d states' centre up by up to 0.4 eV and the anion's p down by up to 0.6 in the five where those were compared, while another choice of orbitals often changes a share by 10 to 60% of itself."}, "notes": ["Our DFT code projects the states on free atoms' orbitals, made orthogonal by Löwdin's method, and our own script averages over energy, so counts and shares are approximate.", "A shell's centre is the mean energy of the middle 80% of its filled states, over all its element's atoms, and its marks are the means around their 10% and 90% points. Its count includes its share of the bonds, so a formally empty shell has one too.", "Energies are from the valence-band top, and states are counted down to −12 eV, or −17 for Tl 6s, Tl 6p and Cl 3p. A shell may have gaps between its marks, so its centre is a mean and needn't be a level. Weight in a distant band can pull a mark far out, and the centre too.", "The U lowers the filled states of the shell that it acts on and raises the empty ones, so these figures depend on its size.", "The shares of the highest filled and the lowest empty state are means over any states that are degenerate with them. Those within 0.3 eV can differ, since a flatter band nearby can outweigh that state.", "The rest of the states lies in shells that aren't named, such as most elements' outer s, or in no orbital, as between the atoms. Most metals' empty p shells aren't projected on, so their neighbours' counts and shares take in part of that weight.", "These states are calculated without spin–orbit coupling, which would split Au 5d and Tl 6p.", "The remaining notes are on the crystal's structure and ground state.", "In our tests on five chlorides and bromides, the gap in r²SCAN with a U was up to 1.5 eV too narrow.", "With spin–orbit coupling a gap in r²SCAN+U+rVV10 is usually too narrow, so it needn't be nearer the real one than the gap without.", "r²SCAN+U+rVV10 can choose the wrong magnetic order, or give one to a crystal that really has none."], "values": {"filled_shells": {"Tl 6s": {"electrons_per_atom": 2.0, "centre_eV": -3.27, "lower_mark_eV": -4.4, "upper_mark_eV": -0.9}, "Tl 6p": {"electrons_per_atom": 0.7, "centre_eV": null, "lower_mark_eV": null, "upper_mark_eV": -1.4}, "Fe 3d": {"electrons_per_atom": 5.8, "centre_eV": -5.76, "lower_mark_eV": -6.6, "upper_mark_eV": -1.9}, "Au 5d": {"electrons_per_atom": 9.6, "centre_eV": -1.33, "lower_mark_eV": -3.8, "upper_mark_eV": -0.3}, "Cl 3p": {"electrons_per_atom": 5.5, "centre_eV": -2.23, "lower_mark_eV": -4.4, "upper_mark_eV": -0.8}}, "shares_within_0.3_eV_of_the_valence_band_top_percent": {"Au 5d": 43, "Cl 3p": 35, "Fe 3d": 3, "Tl 6s": 1, "the rest": 19}, "shares_within_0.3_eV_of_the_conduction_band_bottom_percent": {"Fe 3d": 79, "Cl 3p": 17, "the rest": 3}, "shares_of_the_highest_filled_state_percent": {"Au 5d": 42, "Cl 3p": 38, "Tl 6s": 1, "Fe 3d": 1, "the rest": 17}, "shares_of_the_lowest_empty_state_percent": {"Fe 3d": 82, "Cl 3p": 11, "the rest": 6}}, "structure": {"cell": {"a": 6.501, "b": 6.592, "c": 8.839, "alpha": 75.83, "beta": 87.91, "gamma": 61.54}, "sites": [["Tl", "1a", 0, 0, 0], ["Fe", "2i", 0.3282, 0.4363, 0.762], ["Au", "1f", 0.5, 0, 0.5], ["Cl", "2i", 0.0311, 0.7974, 0.6911], ["Cl", "2i", 0.2362, 0.1977, 0.661], ["Cl", "2i", 0.3375, 0.5915, 0.3125], ["Cl", "2i", 0.3523, 0.3011, 0.0174]], "relaxed_in": "r²SCAN+U+rVV10 (U = 2.5 eV on Fe)", "starting_structure": "a calculated one from the Alexandria database"}, "ground_state": {"method": "r²SCAN+U+rVV10", "program": "our DFT code", "energy_above_hull_meV_per_atom": 71, "magnetic_order": "antiferromagnetic"}, "notes_on_the_results": {"notes": ["Part of Tl 6p lies far down, among the s bands, which pull its lower mark down to −14.8 eV, and can pull its centre too, which comes out at −5.18 eV, so neither is given as a value.", "The remaining notes are on the crystal's structure and ground state.", "The crystal's relaxation began in space group C2/m with 12 atoms in the primitive cell, and didn't keep that symmetry."]}, "run_times": {"this_property": ["Our DFT code, r²SCAN+U+rVV10 single point with density of states (24 atoms, 36 k-points, 315-point k-mesh for the density of states, spin-polarised): 4.9 min on 16 vCPUs (Intel Xeon)."]}}